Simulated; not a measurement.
{"formula": "Mg3HgS4", "space_group": "P-43m", "property": "Raman spectrum", "method": {"name": "harmonic modes at Γ, from force constants, Born charges and Raman tensors by perturbation theory in r²SCAN, with Placzek's formula for a powder's areas at 532 nm and 300 K, off resonance", "program": "The DFT code, with our own scripts for the modes, their symmetries and their areas", "known_error": "In our tests on 40 insulators, half of 110 measured Raman lines were met within 1.4%, and nine in ten within 7%; the line of largest area was the one that is measured strongest in 8 of 10 crystals (whose spectra we took from memory), and no efficiency was set against a measured one."}, "notes": ["Strongest means of largest area. Widths aren't calculated, and a narrow line may stand taller.", "Only a few kinds of bond are examined in naming a mode's motion, so it may also stretch others.", "Stability away from Γ wasn't calculated.", "The values leave out spin–orbit coupling.", "The remaining notes are on the crystal's structure and ground state.", "The gap in r²SCAN is typically 20 to 30% too narrow, by our tests."], "caution": "Some of these results are doubtful; see the notes after them.", "values": {"lines_allowed_by_symmetry": 6, "strongest_line_cm-1": 56, "strongest_line_percent_of_area": 65, "strongest_line_efficiency_1e-9_per_cm_per_sr": 1100, "total_efficiency_1e-9_per_cm_per_sr": 1600, "lines": [{"frequency_cm-1": 56, "symmetry": "T2", "area_percent_of_strongest": 100, "kinetic_energy_and_motion": "Hg 41%, S 33%, Mg 26%"}, {"frequency_cm-1": 225, "symmetry": "T2", "area_percent_of_strongest": 12, "kinetic_energy_and_motion": "S 80%; stretches Hg–S"}, {"frequency_cm-1": 286, "symmetry": "A1", "area_percent_of_strongest": 37, "kinetic_energy_and_motion": "S 100%; stretches Hg–S"}, {"frequency_cm-1": 287, "symmetry": "E", "area_percent_of_strongest": 4, "kinetic_energy_and_motion": "S 100%"}, {"frequency_cm-1": 325, "symmetry": "T2", "area_percent_of_strongest": "<1", "kinetic_energy_and_motion": "Mg 87%; stretches Mg–S"}, {"frequency_cm-1": 345, "symmetry": "T2", "area_percent_of_strongest": "<1", "kinetic_energy_and_motion": "Mg 57%, S 43%; stretches Mg–S"}], "optical_modes_by_where_symmetry_allows_them": {"Raman": "A1 + E", "Raman and infrared": "4T2", "neither Raman nor infrared": "2T1"}, "mean_electronic_permittivity": 4.62}, "structure": {"cell": {"a": 5.724}, "sites": [["Mg", "3c", 0, 0.5, 0.5], ["Hg", "1a", 0, 0, 0], ["S", "4e", 0.2587, 0.2587, 0.2587]], "relaxed_in": "r²SCAN", "starting_structure": "a calculated one, made by putting other elements into a structure from the Materials Project or the Crystallography Open Database and relaxing it with the learned potential PET-OMat"}, "ground_state": {"method": "r²SCAN", "program": "dft", "energy_above_hull_meV_per_atom": 34, "magnetic_order": "none"}, "notes_on_the_results": {"notes": ["With a least direct gap of only 2.40 eV in r²SCAN, the Raman strengths are rough, and in our test a gap of 1.2 eV gave ZnO the wrong strongest line. They grow fast as a gap narrows, so any error in the gap shows in them, and a laser of 2.33 eV that is near the real gap, or above it, gives other strengths, by resonance.", "Polar modes are given at their transverse frequencies, with only the Raman area that is scattered within about 15 cm⁻¹ of those. Their longitudinal and oblique waves scatter at other frequencies, up to 406 cm⁻¹, and are left out of the lines, the total and the shares."]}, "run_times": {"this_property": ["r²SCAN DFPT Γ-point phonons, permittivity and Born charges with their ground state (8 atoms, 5×5×5 k-mesh, further k-points of its own for the field's response): 23 s on 16 vCPUs (AMD EPYC).", "r²SCAN DFPT Raman tensors and χ⁽²⁾ with their ground state (8 atoms, 4×4×4 k-mesh, 5×5×5 k-mesh for the density and further k-points of its own for the field's response): 34 s on 16 vCPUs (AMD EPYC).", "Together these used 15 vCPU-minutes."]}}